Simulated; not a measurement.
{"formula": "Ag(C8H6ON4S)(PF6)", "space_group": "Cm", "property": "large polarons", "method": {"name": "r²SCAN+rVV10, by Fröhlich's model and Feynman's solution of it, from the band masses, the Born charges and the vibrations at Γ, with the response to a field in r²SCAN", "program": "dft", "known_error": "In our tests on six simple semiconductors and halides, the electrons' coupling lay within 20% of the value that follows from measurements in five (listed by Devreese, arXiv:cond-mat/0004497) and was half of it in CuCl (whose measured phonon we took from memory), and holes, edges of d or f bands and compounds of Pb, Bi or Po weren't tested."}, "notes": ["Masses are in electron masses, at the polar phonons' energy from each band edge, and α is the Fröhlich coupling. The model leaves out short-range forces, which can trap a carrier whatever its α.", "Here k is in the reciprocal vectors of the cell that is given.", "The remaining notes are on the crystal's structure and ground state.", "r²SCAN+rVV10 puts Cu's and Ag's filled d levels too high, so such a compound's gap is typically 0.6 to 1.1 eV too narrow, and can close."], "caution": "Some of these results are doubtful; see the notes after them.", "structure": {"cell": {"a": 10.909, "b": 10.077, "c": 5.78, "beta": 112.08}, "sites": [["Ag", "2a", 0.0039, 0, 0.0064], ["C", "4b", 0.1437, 0.289, 0.1065], ["C", "4b", 0.1743, 0.177, 0.7881], ["C", "4b", 0.251, 0.368, 0.1247], ["C", "4b", 0.2838, 0.2548, 0.8152], ["P", "2a", 0.4256, 0, 0.4428], ["O", "2a", 0.9599, 0, 0.418], ["N", "4b", 0.1065, 0.1915, 0.9366], ["N", "4b", 0.3223, 0.3498, 0.9866], ["H", "4b", 0.0879, 0.3028, 0.2255], ["H", "4b", 0.1406, 0.1018, 0.645], ["H", "4b", 0.3422, 0.2385, 0.7019], ["S", "2a", 0.814, 0, 0.3579], ["F", "2a", 0.2691, 0, 0.3987], ["F", "2a", 0.3885, 0, 0.1462], ["F", "2a", 0.4623, 0, 0.7394], ["F", "2a", 0.5818, 0, 0.4892], ["F", "4b", 0.4262, 0.161, 0.4415]], "relaxed_in": "r²SCAN+rVV10", "starting_structure": "a measured one from the Crystallography Open Database"}, "values": {"electron_frohlich_coupling": null, "electron_polaron_binding_meV": null, "electron_polaron_mass_m_e": null, "hole_frohlich_coupling": null, "hole_polaron_binding_meV": null, "hole_polaron_mass_m_e": null, "mean_longitudinal_polar_phonon_meV": null}, "ground_state": {"method": "r²SCAN+rVV10", "program": "dft", "energy_above_hull_meV_per_atom": 268, "magnetic_order": "none"}, "notes_on_the_results": {"notes": ["A polar vibration is so soft that the coupling depends on small errors in the forces. The lowest polar one lies at 9i cm⁻¹, and its kinetic energy is 52% F, 18% C and 11% N. Adding (2.5 meV)² to the square of each vibration's energy changes the coupling by more than our limit of 8%.", "ε∞ is 3.09 and ε₀ is too large to be sure of, and 1/ε∞ − 1/ε₀, as a mean over directions, is 0.214. The longitudinal polar modes that screen most lie between 1 and 101 meV. One mean stands for them only roughly. Of all this, only ε∞ counts as a value.", "Electrons, at the zone-boundary point k = (0, 0, 0.5): the conductivity mass is 2.3, and α uses ⟨√m⟩² = 3.3. Summed over the polar modes, α is 19.66, and with a mean phonon of 7 meV the length √(ħ/2mω) is 12.7 Å. The polaron is bound by 318 meV, and its mass is 110000. With the band's anisotropy, the coupling is taken to add to the polaron's mass as α = 39.45 would in a round band. By direction and band, the masses run from about 1.0 to 36 or more, so one mass stands for them only roughly. The polaron's binding and mass are unsure, since so strongly coupled a carrier may well trap itself and hop, which a large polaron's model doesn't describe. None of these numbers for the electrons counts as a value, since they rest on that soft vibration.", "Holes, at the zone-boundary point k = (0, 0, 0.5): the conductivity mass is 1.5, and α uses ⟨√m⟩² = 1.8. Summed over the polar modes, α is 17.37, and with a mean phonon of 6 meV the length √(ħ/2mω) is 18.9 Å. The polaron is bound by 211 meV, and its mass is 10000. With the band's anisotropy, the coupling is taken to add to the polaron's mass as α = 24.43 would in a round band. By direction and band, the masses run from about 0.98 to 5.8 or more, so one mass stands for them only roughly. The polaron's binding and mass are unsure, since so strongly coupled a carrier may well trap itself and hop, which a large polaron's model doesn't describe. None of these numbers for the holes counts as a value, since they rest on that soft vibration.", "The lowest vibration at Γ, at 9i cm⁻¹, is too near zero to tell whether the crystal would distort.", "With so narrow a calculated gap, ε∞ and a light band's mass can be far off, and the polarons' values with them.", "The remaining notes are on the crystal's structure and ground state.", "Its volume ends 7% smaller than in the measured structure from which it began. The calculation leaves out thermal and zero-point expansion."]}, "run_times": {"this_property": ["r²SCAN+rVV10 finite-difference Γ-point phonons with their ground state (28 atoms, 81 k-points): 9.8 min on 16 vCPUs (AMD EPYC).", "r²SCAN DFPT permittivity and Born charges with their ground state (28 atoms, 81 k-points, further k-points of its own for the field's response): 48 s on 16 vCPUs (AMD EPYC).", "r²SCAN+rVV10 single point with band energies (28 atoms, 36 k-points, bands at 105 k-points): 24 s on 16 vCPUs (AMD EPYC).", "Together these used 2.9 vCPU-hours."]}}